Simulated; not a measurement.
{"step": "chain-C6* → 2 CCC*", "abbreviations": {"chain-C6": "a chain of bare carbon atoms, C6"}, "face": "RhAl(110)", "about": "Part of a survey of atoms and small clusters of C, B, Si and P, some with N or O, which a precursor or co-reactant might leave in the thermal atomic layer deposition of RhAl on itself. The slab was cut from the crystal at rev-vdW-DF2's lattice (a = 2.990 Å), and is 6.4 Å thick, with its lowest 50% of atoms held and Al and Rh outermost. In rev-vdW-DF2 it had the lowest surface energy of 8 endings of 5 low-index faces that aren't polar, each in its smallest cell, at chemical potentials midway between those of the film's equilibria with its two neighbouring solids. In rev-vdW-DF2's tests of this slab with Cl, CO and an adatom, a finer k-mesh than the energies' moved an energy of adsorption by up to 0.04 eV (2.3%), a wider cell (where the site was the same) by 0.009 eV (0.5%), and more held layers by 0.06 eV (3.7%), where the percentages are of those energies' mean size.", "method": "Plane-wave PAW DFT in our DFT code. rev-vdW-DF2 made the structures and vibrations, from starts that learned potentials proposed, and r²SCAN+rVV10, optB88-vdW and RPBE are single points on those structures. optB88-vdW is close kin to rev-vdW-DF2, so their agreement shows little, and RPBE has no dispersion, so it binds large fragments too weakly. A star marks what is adsorbed. Each fragment is alone in its cell on a clean face, where a film that grows is crowded and rough. Energies are electronic, with no zero-point energy unless they say so. The slab is Al32Rh32, with its lowest 32 atoms held, in a cell of 1.01 nm² by 22.5 Å, with a dipole correction. Its k-mesh is 2×2 shifted for structures and 3×3 for energies, which are extrapolated from a Gaussian smearing of 0.2 eV. Each energy had a search for lower electronic states. rev-vdW-DF2's also tested for a magnet, and the other methods have spin only where it found one. Wavenumbers are with the slab held still, so by the reduced mass the stretch of a bond to one of its atoms is too low, by up to about half where that atom is much the lighter. Reactants and products are each at their lowest found, and apart, from runs that aren't among those timed here. Atoms count as bonded within 1.22 times the sum of their covalent radii plus 0.1 Å, and hollows of different stacking aren't told apart.", "search": "The learned potential PET-MAD began 18 scans and 40 guesses with the bonds half made, and refined the lowest, which it also tried at 24 other places. Another learned potential climbed from 32 copies of the lowest tops. DFT tried 3 of the lowest paths, and a lower one may exist. Moves between sites and conformers are taken to be faster than the step. One calculator jumped between all these structures, which is the likely cause of any warning on its trajectory's energy.", "known_errors": ["Against 15 barriers of small molecules on Ru, Rh, Ir and NiAl, derived from measurements (three are those of functionals that match molecular beams, one of them RPBE), the mean absolute error was 0.41 eV (46% of the mean size) in rev-vdW-DF2, 0.50 (55%) in r²SCAN+rVV10, 0.35 (39%) in optB88-vdW and 0.16 (18%) in RPBE. On average rev-vdW-DF2 put the 7 from the gas 0.56 eV (77%) too low, the 5 splittings on the surface 0.29 eV (31%) too low and the 3 recombinations 0.28 eV (22%) too high. In rev-vdW-DF2, 29 differences between them of over 0.2 eV (0.87 on average) were 58% off, and 86% had the right sign. So rev-vdW-DF2 missed our pass mark (0.2 eV and 25%, with differences under 50% off and 85% right in sign). RPBE met it. Trends between faces are barely tested. No measured case had a halogen, a precursor or a large ligand, or was on Mo or a silicide.", "No measured case had B, Si, P, a bare cluster or a C–C scission, and the error in an energy of formation grows with each atom.", "A random 162 steps were searched again on PET-MAD alone, about three times as hard and from another seed. In rev-vdW-DF2 its top was over 0.1 eV lower (about 14% of a typical barrier) in 24, and that much higher in 11. Only 10 of the lower ones were converged saddles that lead to the products, and those were at most 0.5 eV lower.", "As a test of the program alone, VASP made r²SCAN+rVV10 single points on the same structures for 1099 steps of smaller fragments without spin. Its barriers differed from our DFT code's by a mean 0.004 eV (0.6% of their mean size), and by at most 0.03."], "outcome": "The top is a saddle that was converged on DFT's forces, with a negative curvature along its mode. DFT relaxations from its two sides gave the structures before and after it. Those could stop at 0.05 eV/Å, so either may be a shelf and no true minimum.", "top_above_the_reactants_eV": {"rev-vdW-DF2": 2.21, "r²SCAN+rVV10": 2.13, "optB88-vdW": 2.27, "RPBE": 2.4, "range": "0.27 eV, 12% of their mean size (0.14 eV without RPBE)"}, "reaction_energy_eV": {"rev-vdW-DF2": 1.55, "r²SCAN+rVV10": 1.65, "optB88-vdW": 1.63, "RPBE": 1.85, "range": "0.30 eV, 18% of their mean size (0.10 eV without RPBE)", "signs": "agree"}, "rates": {"about": "By transition-state theory, at kT/h over the highest in free energy of the top and the two sides, with no tunnelling, diffusion or count of equivalent paths. Where two fragments meet, a constant is per site, and is to be multiplied by both coverages. The adsorbate's atoms vibrate harmonically on a rigid slab, with imaginary modes and those under 50 cm⁻¹ raised to that, which understates the entropy of what is loosely bound.", "°C": [200, 300, 400], "forward": {"rev-vdW-DF2_zero_point_change_to_the_top_eV": -0.05, "rev-vdW-DF2_prefactor_over_the_top_at_300_°C_per_s": "5.4e+11", "log10_rate_constant_per_s": {"rev-vdW-DF2": [-11.3, -7.3, -4.5], "r²SCAN+rVV10": [-10.4, -6.5, -3.8], "optB88-vdW": [-11.8, -7.7, -4.8], "RPBE": [-13.2, -8.9, -5.8], "range": [2.8, 2.4, 2.0], "range_without_RPBE": [1.4, 1.2, 1.0]}}, "backward": {"rev-vdW-DF2_zero_point_change_to_the_top_eV": -0.04, "rev-vdW-DF2_prefactor_over_the_top_at_300_°C_per_s": "1.6e+13", "log10_rate_constant_per_s": {"rev-vdW-DF2": [6.5, 7.7, 8.6], "r²SCAN+rVV10": [8.4, 9.3, 10.0], "optB88-vdW": [6.8, 7.9, 8.8], "RPBE": [7.7, 8.7, 9.4], "range": [1.9, 1.6, 1.4], "range_without_RPBE": [1.9, 1.6, 1.4]}}}, "in_rev-vdW-DF2": {"apart": {"chain-C6*": "C to 1 Al and 2 Rh (×2); C to 2 Rh (×2)", "CCC*": "C to 1 Al and 2 Rh (×2); C to 1 Rh"}, "along_the_path": {"before": {"eV_against_the_top_on_the_structures_mesh": -1.19, "parting_C3–C4_Å": 1.46, "bonded": "C to 2 Al and 1 Rh (×2); C to 1 Al (×2); C to 1 Al and 1 Rh (×2)"}, "top": {"eV_against_the_top_on_the_structures_mesh": 0.0, "parting_C3–C4_Å": 2.38, "bonded": "C to 2 Al and 2 Rh; C to 1 Al and 1 Rh (×3); C to 2 Al and 1 Rh (×2)"}, "after": {"eV_against_the_top_on_the_structures_mesh": -0.29, "parting_C3–C4_Å": 3.15, "bonded": "C to 2 Al and 1 Rh (×3); C to 1 Al and 1 Rh (×2); C to 1 Al and 2 Rh"}}, "at_the_top": {"bonds_to_the_slab_Å": {"C1–Al(s)": [1.95, 2.17], "C1–Rh(s)": [2.33, 2.45], "C2–Al(s)": [2.05], "C2–Rh(s)": [2.33], "C3–Rh(s)": [2.03], "C3–Al(s)": [2.15], "C4–Rh(s)": [2.05], "C4–Al(s)": [2.29, 2.35], "C5–Al(s)": [2.08], "C5–Rh(s)": [2.54], "C6–Al(s)": [1.97, 2.23], "C6–Rh(s)": [2.22]}, "own_bonds_Å": {"C1–C2": 1.36, "C2–C3": 1.34, "C4–C5": 1.33, "C5–C6": 1.33}, "bader_charge_e": -3.55, "bader_charges_e": {"C1": -0.91, "C2": -0.49, "C3": -0.34, "C4": -0.42, "C5": -0.55, "C6": -0.84}, "work_function_eV": {"clean": 5.05, "with_it": 5.24}, "d_band_centre_of_the_bonded_atoms_when_clean_eV": -1.61, "largest_move_of_a_slab_atom_Å": 0.33, "wavenumbers_cm-1": "193i 185 206 236 276 311 343 364 405 421 440 478 542 588 1137 1161 1517 1594", "structure_Å": "C1 0.00 0.00 1.08; C2 -1.23 -0.38 1.51; C3 -2.29 -1.20 1.45; C4 -1.22 -3.32 1.37; C5 -2.07 -4.33 1.56; C6 -3.06 -5.20 1.32; Al(s) 0.92 1.41 0.09; Al(s) -0.89 -1.55 -0.14; Rh(s) -1.78 1.16 -0.14; Rh(s) 1.60 -1.17 -0.14; Rh(s) -3.62 -1.15 -0.08; Al(s) -2.86 -3.59 -0.21; Rh(s) 0.06 -3.81 -0.15; Rh(s) -1.70 -6.17 -0.15; Al(s) -4.39 -6.09 0.18"}}, "run_times": ["a search for a fragment's poses with the learned potential PET-MAD (70 atoms): 290 s on 16 vCPUs (Intel Xeon).", "a search for a step's saddles with the learned potential PET-MAD (70 atoms): 297 s on 16 vCPUs (AMD EPYC).", "rev-vdW-DF2 search for a saddle and its ends in our DFT code, with the learned potential PET-MAD choosing the steps, 2 runs (70 atoms): 248 to 599 s each on 16 vCPUs (Intel Xeon).", "rev-vdW-DF2 relaxation of a slab in our DFT code (64 atoms): 21 s on 16 vCPUs (AMD EPYC).", "rev-vdW-DF2 single point on a slab in our DFT code, with a search for lower electronic states, 3 runs (64 to 70 atoms): 12 to 488 s each on 16 vCPUs (AMD EPYC, Intel Xeon).", "r²SCAN+rVV10 single point on a slab in our DFT code, with a search for lower electronic states, 2 runs (64 to 70 atoms): 55 to 128 s each on 16 vCPUs (AMD EPYC, Intel Xeon).", "optB88-vdW single point on a slab in our DFT code, with a search for lower electronic states, 2 runs (64 to 70 atoms): 19 to 50 s each on 16 vCPUs (AMD EPYC, Intel Xeon).", "RPBE single point on a slab in our DFT code, with a search for lower electronic states, 2 runs (64 to 70 atoms): 16 to 24 s each on 16 vCPUs (AMD EPYC).", "searches for saddles and their ends with a learned potential, and not DFT (70 atoms): 23 s on one shared H100.", "rev-vdW-DF2 force constants of an adsorbate by finite differences in our DFT code (70 atoms): 552 s on 16 vCPUs (Intel Xeon)."]}